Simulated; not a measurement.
{"formula": "Sc8RhSn2", "space_group": "Immm", "property": "relaxed structure and formation energy", "method": {"name": "r²SCAN", "program": "dft", "known_error": "On alloys and other crystals with few anions or none in our tests, it missed measured formation enthalpies by 0.05 eV per atom and volumes by 1.5% on average. Its competing phases and elements may have used any of our builds. Put on one zero, their energies agreed within 0.13 meV per atom in nine of ten, but about one magnetic run in fifty ended in another state."}, "notes": ["A learned potential took the relaxation's first steps, and DFT finished it. No distortion of lower symmetry was looked for, except any that an order of spins or orbitals brings, so the crystal may be unstable against one.", "The values with spin–orbit coupling rest on a further run, with no atom moved and the spins started along c. All the others leave it out.", "The hull is built from a list of measured and predicted phases of these elements, in the same method. Most of those were relaxed by a learned potential and then loosely by DFT, which in a few left the potential's cell as it was.", "In our tests the cohesive energies of 22 transition metals missed by 0.4 eV per atom on average, and a compound carries its elements' errors in proportion.", "The states at the Fermi level are averaged over about 0.1 eV.", "A label such as Sc1 counts that element's sites, in the structure's order.", "The formation energy is relative to hcp Sc (ferromagnetic in r²SCAN, unlike the real metal; the moments lower that metal by about 40 meV per Sc atom), fcc Rh and grey Sn.", "Our list of phases has no other structure of this formula, so none was compared.", "r²SCAN puts grey tin, the reference for Sn, about 0.1 eV per atom too far below white tin, the metal (against the real difference in Mehl et al., arXiv:2010.07168). So a metal's formation energy can be about 0.1 eV too high for each Sn atom, as our fit to measured intermetallics also finds, with a wide scatter. That changes its energy above the hull only where elemental Sn is a competing phase.", "r²SCAN can give a metal moments that are too large, or that the real one lacks, and can choose the wrong order."], "values": {"formation_energy_eV_per_atom": -0.506, "energy_above_hull_meV_per_atom": 77, "cohesive_energy_eV_per_atom": 4.52, "band_gap_eV": 0.0, "states_at_fermi_level_per_eV_per_atom": 0.68, "unenhanced_sommerfeld_coefficient_mJ_per_K2_per_mol_of_atoms": 1.6, "density_g_per_cm3": 4.74, "volume_Å3_per_atom": 22.3, "magnetic_order": "ferromagnetic", "kind_of_order_is_decided_in_this_method": true, "net_moment_μB_per_formula_unit": 5.25, "formation_energy_with_spin_orbit_eV_per_atom": -0.506, "band_gap_with_spin_orbit_eV": 0.0, "states_at_fermi_level_with_spin_orbit_per_eV_per_atom": 0.7, "dimensions_of_bonding": 3, "is_polar": false, "nearest_neighbours_Å": {"Sc–Rh": 2.57, "Sc–Sn": 3.1, "Sc–Sc": 3.14}, "neighbours": {"Sc1": "2 Rh at 3.02 Å, 8 Sc at 3.18 to 3.31 Å and 2 Sn at 3.19 Å", "Sc2": "8 Sc (2 at 3.14, 4 at 3.16 and 2 at 3.20 Å) and 4 Sn (2 at 3.17 and 2 at 3.28 Å)", "Sc3": "1 Rh at 2.57 Å, 3 Sn (2 at 3.10 and 1 at 3.20 Å) and 7 Sc at 3.14 to 3.40 Å", "Rh": "8 Sc (4 at 2.57 and 4 at 3.02 Å) [distorted cube]", "Sn": "12 Sc at 3.10 to 3.28 Å [anticuboctahedron]"}, "lowest_mixture_of_other_formulas": [{"formula": "Sc50Rh13Sn3", "space_group": "Fm-3", "share_of_atoms": 0.462, "formation_energy_eV_per_atom": -0.558, "structure_is_by_analogy": true}, {"formula": "Sc3Sn", "space_group": "P6_3/mmc", "share_of_atoms": 0.329, "formation_energy_eV_per_atom": -0.509, "structure_is_from": "the Materials Project"}, {"formula": "Sc5Sn3", "space_group": "P6_3/mcm", "share_of_atoms": 0.21, "formation_energy_eV_per_atom": -0.753, "structure_is_from": "the Materials Project"}], "energy_above_that_mixture_meV_per_atom": 77}, "structure": {"cell": {"a": 5.064, "b": 6.564, "c": 14.759}, "sites": [["Sc", "4g", 0, 0.2518, 0], ["Sc", "4i", 0, 0, 0.1857], ["Sc", "8l", 0, 0.2414, 0.3696], ["Rh", "2b", 0, 0.5, 0.5], ["Sn", "4j", 0.5, 0, 0.3144]], "relaxed_in": "r²SCAN", "before_relaxation": {"source": "a calculated one from the Alexandria database", "space_group": "Immm", "cell": {"a": 5.041, "b": 6.616, "c": 14.719}, "sites": [["Sc", "4g", 0, 0.2473, 0], ["Sc", "4i", 0, 0, 0.1845], ["Sc", "8l", 0, 0.235, 0.3722], ["Rh", "2b", 0, 0.5, 0.5], ["Sn", "4j", 0.5, 0, 0.3137]]}}, "run_times": {"relaxation_and_ground_state": ["The learned potential PET-MAD, first guess at the structure, which DFT may not use (11 atoms): 15 s on 4 vCPUs (AMD EPYC).", "r²SCAN single point, 6 runs (11 atoms): from 13 s (144 k-points, light settings) to 35 s (144 k-points, spin-polarised, light settings) on 4 vCPUs (AMD EPYC), summing to 2.7 min.", "r²SCAN single point, 17 runs (spin-polarised): from 15 s (11 atoms, 240 k-points, light settings) to 2.6 min (22 atoms, 120 k-points, light settings) on 16 vCPUs (AMD EPYC), summing to 13 min.", "r²SCAN relaxation, 2 runs (spin-polarised): 22 s (11 atoms, 160 k-points, 6 steps) and 93 s (22 atoms, 100 k-points, 5 steps) on 16 vCPUs (AMD EPYC).", "r²SCAN single point, 2 runs (22 atoms, 72 k-points, spin-polarised, light settings): 4.1 to 4.2 min each on 16 vCPUs (AMD EPYC).", "r²SCAN single point with band energies (11 atoms, 480 k-points, bands at 162 k-points, spin-polarised): 31 s on 16 vCPUs (AMD EPYC).", "r²SCAN single point with density of states (11 atoms, 72 k-points, 576-point k-mesh for the density of states, spin-polarised): 19 s on 16 vCPUs (AMD EPYC).", "r²SCAN+SOC single point with density of states (11 atoms, 72 k-points, 576-point k-mesh for the density of states): 67 s on 16 vCPUs (AMD EPYC).", "Together these used 6.9 vCPU-hours."]}}